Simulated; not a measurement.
{"formula": "La3MgAlS7", "space_group": "P6_3", "property": "surface energy and band edges", "of": {"face": "(1 1 -2 0)", "termination": "La, with LaS2 at 0.69 Å beneath it as cut"}, "method": {"name": "r²SCAN on a slab, with HSE06 for the band edges that are marked so", "program": "dft", "known_error": "In our tests on ten faces, ionisation energies were on average 0.4 eV off in HSE06 and 0.8 in r²SCAN, and up to 1.1 and 1.7 too low (MgO), and seven faces' affinities 0.3 and 0.4 eV off on average, and up to 0.9 and 1.2; the surface energy is untested."}, "notes": ["The band edges are the crystal's own, and leave out the face's states in the gap.", "The cut isn't flat, but goes round some atoms.", "The cut breaks 14.7 La–S (2.87 to 3.58 Å) bonds per nm², for the two new faces together.", "The slab is bare and stoichiometric. A learned potential (PET-OMat) chose its cut and starting positions, from which r²SCAN relaxed it, with its middle held. A reconstruction may have been missed.", "The remaining notes are on the crystal's structure and ground state.", "The gap in r²SCAN is typically 20 to 30% too narrow, by our tests."], "values": {"surface_energy_J_per_m2": 0.79, "ionisation_energy_eV": 4.47, "electron_affinity_eV": 1.69, "ionisation_energy_hse06_eV": 4.79, "electron_affinity_hse06_eV": 1.42, "gap_at_face_eV": 2.62, "empty_surface_states_below_conduction_bottom_eV": 0.16, "tensile_surface_stress_averaged_over_directions_N_per_m": 0.3, "outer_atoms_move_out_from_slab_middle_A": {"La": -0.39}}, "structure": {"cell": {"a": 10.251, "c": 6.116}, "sites": [["La", "6c", 0.1396, 0.376, 0], ["Mg", "2a", 0, 0, 0.2909], ["Al", "2b", "1/3", "2/3", 0.4201], ["S", "2b", "1/3", "2/3", 0.7834], ["S", "6c", 0.0886, 0.234, 0.5473], ["S", "6c", 0.1031, 0.5833, 0.2743]], "relaxed_in": "r²SCAN", "starting_structure": "a calculated one from the Materials Project", "slab": {"atoms": 72, "thickness_A": 15.4, "surface_cell": {"a": 6.12, "b": 17.76, "gamma": 90.0}}}, "ground_state": {"method": "r²SCAN", "program": "dft", "energy_above_hull_meV_per_atom": 0, "magnetic_order": "none"}, "run_times": {"this_property": ["The learned potential PET-OMat, first guess at the structure, which DFT may not use (24 atoms): 8 s on 4 vCPUs (Intel Xeon).", "The learned potential PET-OMat, screening and relaxations of candidate slabs, 5 runs (at most 128 atoms): from 66 s (1 face) to 11 min (13 faces) on 16 vCPUs, summing to 18 min.", "r²SCAN relaxation in a fixed cell (48 atoms, 3 k-points, cell with vacuum, 5 steps): 2.5 min on 4 vCPUs (Intel Xeon Platinum 8488C).", "r²SCAN relaxation in a fixed cell, 4 runs (cell with vacuum): from 34 s (48 atoms, 6 k-points, 5 steps) to 61 s (72 atoms, 6 k-points, 6 steps) on 16 vCPUs (AMD EPYC), summing to 3.4 min.", "r²SCAN relaxation in a fixed cell (48 atoms, 6 k-points, cell with vacuum, 5 steps): 5 s on one H100 GPU.", "r²SCAN single point, 8 runs: from 18 s (24 atoms, 16 k-points) to 89 s (48 atoms, 8 k-points, cell with vacuum) on 4 vCPUs, summing to 6.5 min.", "r²SCAN single point, 12 runs: from 21 s (48 atoms, 4 k-points, cell with vacuum) to 12 min (120 atoms, 25 k-points, cell with vacuum) on 16 vCPUs (AMD EPYC), summing to 25 min.", "r²SCAN single point with band energies, 3 runs (72 atoms, 8 k-points, bands at 14 k-points, cell with vacuum): 1.7 to 2.4 min each on 16 vCPUs (AMD EPYC), summing to 6.0 min.", "r²SCAN single point with band energies, 2 runs (24 atoms, bands at 1 k-point): 19 s (16 k-points) and 25 s (36 k-points) on 4 vCPUs (AMD EPYC).", "HSE06 single point with band energies (24 atoms, 36 k-points, bands at 1 k-point): 58 s on 32 vCPUs (AMD EPYC).", "HSE06 single point, 3 runs (48 atoms, cell with vacuum): from 9.0 min (2 k-points) to 17 min (4 k-points) on 16 vCPUs (AMD EPYC), summing to 43 min.", "Together these used 27 vCPU-hours and 5 s of an H100.", "These runs were for 6 cuts of its faces together."]}}